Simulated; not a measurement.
{"formula": "BaSrSbI", "space_group": "R3m", "property": "relaxed structure and formation energy", "method": {"name": "r²SCAN+rVV10", "program": "dft"}, "notes": ["A learned potential took the relaxation's first steps, and DFT finished it. No distortion of lower symmetry was looked for, except any that an order of spins or orbitals brings, so the crystal may be unstable against one.", "The values with spin–orbit coupling rest on a further run, with no atom moved. All the others leave it out.", "The hull is built from a list of measured and predicted phases of these elements, in the same method. Most of those were relaxed by a learned potential and then loosely by DFT, which in a few left the potential's cell as it was.", "Our list of phases has no other structure of this formula, so none was compared.", "The gap in r²SCAN+rVV10 is typically 20 to 30% too narrow, by our tests.", "With spin–orbit coupling a gap in r²SCAN+rVV10 is usually too narrow, so it needn't be nearer the real one than the gap without."], "values": {"formation_energy_eV_per_atom": -1.581, "energy_above_hull_meV_per_atom": 47, "cohesive_energy_eV_per_atom": 3.69, "band_gap_eV": 1.46, "gap_is_direct": false, "least_direct_gap_eV": 1.57, "density_g_per_cm3": 4.62, "volume_Å3_per_atom": 42.54, "magnetic_order": "none", "formation_energy_with_spin_orbit_eV_per_atom": -1.575, "band_gap_with_spin_orbit_eV": 1.3, "least_direct_gap_with_spin_orbit_eV": 1.52, "dimensions_of_bonding": 3, "is_polar": true, "nearest_neighbours_Å": {"Sr–Sb": 3.25, "Ba–Sb": 3.37, "Sr–I": 3.59}, "neighbours": {"Ba": "3 Sb at 3.37 Å and 3 I at 3.80 Å", "Sr": "3 Sb at 3.25 Å and 3 I at 3.59 Å", "Sb": "3 Sr at 3.25 Å and 3 Ba at 3.37 Å", "I": "3 Sr at 3.59 Å and 3 Ba at 3.80 Å [ISr₃Ba₃ trigonal prism]"}, "lowest_mixture_of_other_formulas": [{"formula": "Ba2SbI", "space_group": "R-3m", "share_of_atoms": 0.5, "formation_energy_eV_per_atom": -1.67, "structure_is_from": "OQMD"}, {"formula": "Sr2SbI", "space_group": "C2/c", "share_of_atoms": 0.5, "formation_energy_eV_per_atom": -1.586, "structure_is_from": "OQMD"}], "energy_above_that_mixture_meV_per_atom": 47}, "structure": {"cell": {"a": 4.845, "c": 25.115}, "sites": [["Ba", "3a", 0, 0, 0], ["Sr", "3a", 0, 0, 0.1921], ["Sb", "3a", 0, 0, 0.5915], ["I", "3a", 0, 0, 0.7692]], "relaxed_in": "r²SCAN+rVV10", "before_relaxation": {"source": "a calculated one from the Alexandria database", "space_group": "R3m", "cell": {"a": 4.903, "c": 25.523}, "sites": [["Ba", "3a", 0, 0, 0], ["Sr", "3a", 0, 0, 0.1937], ["Sb", "3a", 0, 0, 0.5925], ["I", "3a", 0, 0, 0.7705]]}}, "notes_on_the_results": {"notes": ["Through its 3 I, Ba shares a face with 1 Sr, and corners with 6 Ba (Ba–I–Ba 79°) and 6 Sr. Through its 3 I, Sr shares a face with 1 Ba, and corners with 6 Ba and 6 Sr (Sr–I–Sr 85°). That count leaves out Sb.", "The formation energy is relative to bcc Ba, fcc Sr (ferromagnetic in r²SCAN+rVV10, unlike the real metal; the moments lower that metal by about 8 meV per Sr atom), rhombohedral Sb and solid I₂.", "No moments survive from a start with parallel spins.", "The band gap is indirect, from the zone-boundary point k = (0, 0, 1.5) to the zone-boundary point k = (0, 0.5, 1). The least direct gap lies at the zone-boundary point k = (0, 0.5, 1). Here k is in the reciprocal axes of the conventional cell."], "on_the_method": {"known_error": "On compounds with a large volume per atom in our tests, it missed measured formation enthalpies by 0.06 eV per atom and volumes by 1.7% on average. Its competing phases and elements may have used any of our builds. Put on one zero, their energies agreed within 0.13 meV per atom in nine of ten, but about one magnetic run in fifty ended in another state."}}, "run_times": {"relaxation_and_ground_state": ["The learned potential PET-MAD, first guess at the structure, which DFT may not use (4 atoms): 16 s on 4 vCPUs (AMD EPYC).", "r²SCAN+rVV10 single point, 2 runs (4 atoms): 10 s (32 k-points) and 12 s (64 k-points, spin-polarised) on 4 vCPUs (Intel Xeon).", "r²SCAN+rVV10 relaxation, 2 runs (4 atoms): 16 s (64 k-points, 6 steps) and 20 s (256 k-points, 2 steps) on 4 vCPUs (Intel Xeon).", "r²SCAN+rVV10 single point with band energies, 2 runs (4 atoms, 64 k-points): 12 s (bands at 56 k-points) and 14 s (bands at 34 k-points) on 4 vCPUs (Intel Xeon).", "r²SCAN+rVV10+SOC single point with band energies (4 atoms, 32 k-points, bands at 10 k-points): 17 s on 4 vCPUs (Intel Xeon).", "r²SCAN+rVV10+SOC single point with band energies (4 atoms, 32 k-points, with a search for the band edges over many further k-points): 9 s on 16 vCPUs (Intel Xeon).", "Together these used 10 vCPU-minutes."]}}